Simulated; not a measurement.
{"formula": "AuCl5", "space_group": "Cmcm", "property": "spin–orbit splittings at the band edges", "method": {"name": "r²SCAN with spin–orbit coupling", "program": "dft", "known_error": "In our tests on 11 semiconductors with no atom heavier than tellurium, r²SCAN's split-off energies were typically 5% under the measured ones (in Carrier and Wei, arXiv:cond-mat/0403409), while its gaps are usually too narrow, and its spin splittings have had only one test against measurement (Sakano et al., arXiv:1205.3005)."}, "notes": ["The bands, and so the gap, were made self-consistent with spin–orbit coupling, with no atom moved.", "The crystal has an inversion, which with time reversal keeps every level twofold, so no band's spins are split.", "Coordinates of k are in the reciprocal axes of the conventional cell.", "The remaining notes are on the crystal's structure and ground state.", "DFT overbinds the Cl₃⁻ ion. In our test of the free ion, Cl⁻ and Cl₂ bind by 1.07 eV in CCSD(T), but by 1.50 in r²SCAN and 1.29 in HSE06. So a crystal that holds it can seem more stable than it is, by about that difference for each ion. In our tests on three salts of Br₃⁻ and I₃⁻, which are measured from the solid halogens, r²SCAN and HSE06 differed by under 0.1 eV, against 0.6 to 0.7 for those of F₃⁻."], "caution": "The crystal's structure or ground state is in some doubt; see the notes after the results.", "values": {"r²SCAN_gap_without_the_coupling_eV": 0.88, "r²SCAN_gap_with_the_coupling_eV": 0.91, "valence_top_at": "zone-boundary point k = (1, 0, 0)", "conduction_bottom_at": "zone-boundary point k = (1, 0, 0)", "valence_spin_splitting_meV": 0, "valence_spin_splitting_coefficient_α_eV_Å": 0, "conduction_spin_splitting_meV": 0, "conduction_spin_splitting_coefficient_α_eV_Å": 0}, "structure": {"cell": {"a": 7.637, "b": 7.601, "c": 11.152}, "sites": [["Au", "4c", 0, 0.2822, 0.25], ["Cl", "4a", 0, 0, 0], ["Cl", "8f", 0, 0.2918, 0.0435], ["Cl", "8g", 0.2, 0.7725, 0.25]], "relaxed_in": "r²SCAN+rVV10", "starting_structure": "a calculated one from the Open Quantum Materials Database"}, "ground_state": {"method": "r²SCAN+rVV10", "program": "dft", "energy_above_hull_meV_per_atom": 65, "magnetic_order": "none"}, "notes_on_the_results": {"notes": ["Without the coupling, neither edge is a threefold level that lies clear of the other bands, so no split-off energy is given.", "The remaining notes are on the crystal's structure and ground state.", "The crystal's relaxation began in space group Cmc2_1 with 12 atoms in the primitive cell, and ended within 0.03 Å of the higher symmetry of space group Cmcm.", "In our tests on compounds of Rh, Ir, Pd, Pt or Au with oxygen or a halogen, so narrow a gap in r²SCAN+rVV10 was typically 45 to 65% narrower than HSE06's, which may itself be too wide."]}, "run_times": {"this_property": ["r²SCAN single point, 2 runs (12 atoms): 14 s (36 k-points) and 28 s (144 k-points) on 4 vCPUs (Intel Xeon).", "r²SCAN single point with band energies (12 atoms, 64 k-points, bands at 100 k-points): 16 s on 16 vCPUs (Intel Xeon).", "r²SCAN single point with band energies (12 atoms, 64 k-points, bands at 20 k-points): 24 s on 4 vCPUs (Intel Xeon).", "r²SCAN+SOC single point with band energies (12 atoms, 48 k-points, with a search for the band edges over many further k-points): 12 s on 16 vCPUs (AMD EPYC).", "Together these used 12 vCPU-minutes."]}}